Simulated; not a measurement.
{"formula": "Sr2CdGe2OS6", "space_group": "P-42_1m", "property": "the gap's shift by zero-point motion and by warming, and its slope", "method": {"name": "the gap with temperature, starting from the crystal as relaxed in r²SCAN", "program": "ABINIT 10.8.3; the learned potential PET-OMAD; our DFT code; the learned potential PET-MAD", "settings": {"functional": "PBEsol"}, "run_in": "PBEsol", "by_quantity": ["band gap: r²SCAN's gap plus its shift to 300 K, by PBEsol's harmonic phonons, and in part a learned potential's expansion of a structure that it relaxed and DFT didn't", "slope of the gap with temperature, zero-point shift of the gap: PBEsol's harmonic phonons, and in part a learned potential's expansion of a structure that it relaxed and DFT didn't"], "in_general": "Second-order perturbation theory (Allen, Heine and Cardona, non-adiabatic) shifts the ground state's band edges by PBEsol's or r²SCAN's harmonic phonons, corrected for long polar waves. Thermal expansion comes from a learned potential, which relaxes the crystal itself, and its effect from the ground state's method. Anharmonicity, spin–orbit coupling and excitons are omitted. PBE's zero-point shifts mostly lie within 25% of measured ones (Miglio and others, 2020), and slopes are usually too gentle. A run that names no functional takes r²SCAN where the tool allows that for the crystal, and otherwise PBEsol. In our tests on 15 crystals, r²SCAN's zero-point shifts were 40% over measured ones at the median. PBEsol's shifts are ABINIT's or Quantum ESPRESSO 7.5's, with our own pseudopotentials. r²SCAN's are VASP's, from displaced supercells. Our scripts join the sums and work out α, the expansion, supercells' force constants and, outside ABINIT, the longest waves."}, "structure": {"cell": {"a": 9.665, "c": 6.24}, "sites": [["Sr", "4e", 0.1558, 0.6558, 0.4875], ["Cd", "2a", 0, 0, 0], ["Ge", "4e", 0.3762, 0.8762, 0.0951], ["O", "2c", 0, 0.5, 0.788], ["S", "4e", 0.3664, 0.8664, 0.7507], ["S", "8f", 0.0623, 0.1848, 0.7345]], "relaxed_in": "r²SCAN", "starting_structure": "a measured one from the Crystallography Open Database"}, "values": {"zero-point_shift_of_the_gap_in_meV": -229, "shift_of_the_gap_at_300_K_from_the_static_crystal's_in_meV": -458, "change_of_the_gap_with_temperature_near_300_K_in_meV/K": -1.104, "change_of_the_gap_with_temperature_near_300_K_at_a_fixed_lattice_in_meV/K": -1.008, "zero-point_shift_of_the_gap_at_a_fixed_lattice_in_meV": -214, "shift_of_the_gap_at_300_K_at_a_fixed_lattice_in_meV": -426, "band_gap_at_300_K_in_eV": 2.44, "Fröhlich_coupling_α_of_the_more_strongly_coupled_carrier": 3.3, "electronic_permittivity_in_PBEsol": 4.9, "static_permittivity_in_PBEsol": 9.9, "mean_energy_of_the_polar_phonons_in_PBEsol_in_meV": 30}, "notes_on_the_results": {"notes": ["The gap with temperature, by the non-adiabatic theory of Allen, Heine and Cardona in ABINIT, with PBEsol's electrons and harmonic phonons in the ground state's own cell. Relaxed again in PBEsol, the atoms move by up to 0.03 Å. Between the ground state's band edges PBEsol has a gap of 2.28 eV.", "At a fixed lattice, zero-point motion moves the valence edge (at Z) by +133 meV and the conduction edge (at Γ) by −82, and so the gap by −214. At 300 K these are +285, −141 and −426 meV.", "For comparison, the long-range field of polar phonons alone would bind a hole by 98 meV (α = 3.3, with ⟨√m⟩² = 2 electron masses), and an electron by 34 meV (α = 1.2, with ⟨√m⟩² = 0.25 electron masses). That is Fröhlich's αħω, with ε∞ = 4.9, ε₀ = 9.9 and a mean polar phonon of 30 meV.", "The phonons' mean energy is 26 meV. The atoms' root mean square displacements along one axis at 0 and 300 K are, in pm: O 6.6 and 13.1; S 5.7 and 12.1; Ge 4.2 and 10.1; Sr 4.9 and 12.8; Cd 4.5 and 12.4.", "The thermal expansion is by the quasi-harmonic approximation to first order, in the learned potential PET-OMAD, on a structure that the potential relaxed and DFT didn't. Put on the ground state's own cell, it changes the volume by +0.57% at 0 K and +1.48% at 300 K, by which temperature it has changed a by +0.39% and c by +0.70%. In r²SCAN that moves the gap by −14 and −32 meV, with a slope of −0.097 meV/K near 300 K. A second learned potential, PET-MAD, gives its own expansion, likewise of a structure that it relaxed, by which the gap in r²SCAN moves by −16 and −39 meV, with a slope of −0.114 meV/K. Such potentials' expansions are typically 10 to 20% off measurement, and they often err on which axis expands more.", "In all, the gap lies −229 meV from the static crystal's at 0 K, and −458 meV at 300 K. Near 300 K it changes by −1.104 meV/K: −1.008 by vibrations and −0.097 by expansion. With r²SCAN's static gap of 2.90 eV, that leaves 2.44 eV at 300 K.", "The phonons were calculated on one mesh, 2×2×2, and interpolated to 8×8×12, with ABINIT's correction for longer polar waves. Halving the finer mesh moves the shifts at 0 and 300 K by 25 and 7 meV, and the slope by 0.08 meV/K. Another valley lies close to the valence edge, and may shift differently. The sum's broadening, of 20 meV, makes the polar phonons' part of the slope a tenth or two too steep. The interpolation has the atoms' dipoles but not their quadrupoles, which overstates the piezoelectric coupling to sound, and can steepen the gap's fall by a few hundredths of a meV/K."], "on_the_method": {"caveats": ["A second learned potential, PET-MAD, gives its own expansion, likewise of a structure that it relaxed, by which the gap in r²SCAN moves by −16 and −39 meV, with a slope of −0.114 meV/K. Such potentials' expansions are typically 10 to 20% off measurement, and they often err on which axis expands more."]}}, "run_times": {"this_calculation": ["The learned potential PET-OMAD, relaxation, and quasi-harmonic phonons in supercells (24-atom unit cell): 3.8 min on 4 vCPUs (AMD EPYC).", "Our DFT code, r²SCAN single point, 7 runs (24 atoms, 72 k-points): 25 to 30 s each on 4 vCPUs (AMD EPYC), summing to 3.2 min.", "Our DFT code, r²SCAN single point with band energies, 7 runs (24 atoms, 16 k-points, bands at 43 k-points): 18 to 61 s each on 16 vCPUs, summing to 4.0 min.", "Our DFT code, r²SCAN single point with band energies, 2 runs (24 atoms, 16 k-points): 27 s (bands at 4 k-points) and 38 s (bands at 9 k-points) on 4 vCPUs (Intel Xeon).", "The learned potential PET-MAD, relaxation, and quasi-harmonic phonons in supercells (24-atom unit cell): 5.3 min on 4 vCPUs (AMD EPYC)."]}}